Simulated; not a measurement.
{"formula": "NaMgAs", "space_group": "P4/nmm", "property": "vacancy", "of": {"defect": "As vacancy", "charge": 0}, "method": {"name": "r²SCAN supercell, relaxed in a fixed cell", "program": "dft", "known_error": "In 25 pure metals the vacancy's energy was 0.3 eV from the measured one on average and up to 1.1 eV off, and five vacancies other than O's in compounds with a gap were 0.2 to 1.1 eV too low; no alloy or metallic compound was checked, and of magnetic compounds only two oxides, whose O vacancies were 0.3 and 0.9 eV too high."}, "notes": ["It is in a supercell of 60 atoms that repeats every 12.1 Å.", "In the compound the chemical potential of As is at most its element's, and wherever it is lower, the vacancy costs less by as much.", "This functional tends to spread electrons that may really be localised, with a distortion and a deep level, and no starting structure was made to localise a single one.", "Only the neutral defect was calculated, though in a crystal with a gap a charged one may cost less.", "The remaining notes are on the crystal's structure and ground state.", "The gap in r²SCAN is typically 20 to 30% too narrow, by our tests."], "values": {"formation_energy_with_its_atom_put_in_its_element_eV": 3.96, "the_same_with_no_atom_moved_eV": 4.13, "element_as": "black As (space group Cmce, not its usual form)", "change_of_net_moment_muB": null}, "structure": {"origin_choice": 2, "cell": {"a": 4.393, "c": 7.111}, "sites": [["Na", "2c", 0.25, 0.25, 0.3674], ["Mg", "2a", 0.75, 0.25, 0], ["As", "2c", 0.25, 0.25, 0.7843]], "relaxed_in": "r²SCAN", "starting_structure": "a measured one from the Crystallography Open Database"}, "ground_state": {"method": "r²SCAN", "program": "dft", "energy_above_hull_meV_per_atom": 0, "magnetic_order": "none"}, "notes_on_the_results": {"notes": ["Relaxing moves the nearest atoms: 4 Mg by 0.01 Å inwards; 1 Na by 0.04 Å inwards.", "It has no moment in this cell, where both spins share an odd number of electrons equally, though a lone vacancy would have at least one unpaired. A state with 1.0 μB lies 0.05 eV lower in this cell. It was set aside, since it lies higher once each has its estimated correction for band filling. That estimate is rough for such a vacancy, so its moment is unsure. The crystal's gap in r²SCAN is 1.70 eV, and the vacancy leaves 2.0 electrons in it, about 0.4 eV above the valence band, and 1.0 electrons in the conduction band or near it. Electrons or holes crowd the band of so small a cell, and an estimate of that, 0.29 eV, has been taken off the energy. Even so, the vacancy's energy can lie 0.5 eV from a lone one's.", "A learned potential (PET-OMat) gave DFT its first guess, and found no other low minimum by pushing the atoms around this vacancy."]}, "run_times": {"this_property": ["The learned potential PET-OMat, relaxations of a supercell with a vacancy (59 atoms, 1 defect position): 28 s on 16 vCPUs (AMD EPYC).", "r²SCAN relaxation in a fixed cell, 3 runs (4 k-points): from 19 s (60 atoms, 4 steps) to 57 s (59 atoms, spin-polarised, 6 steps) on 16 vCPUs (AMD EPYC), summing to 97 s.", "r²SCAN single point, 3 runs (59 atoms): from 21 s (16 k-points) to 54 s (4 k-points, spin-polarised) on 16 vCPUs (AMD EPYC), summing to 2.0 min.", "r²SCAN single point, 3 runs: from 4 s (6 atoms, 40 k-points) to 33 s (59 atoms, 4 k-points) on 4 vCPUs (AMD EPYC), summing to 43 s.", "Together these used 68 vCPU-minutes.", "Its runs, timed or not, include those on the perfect crystal, but not any shared ones behind its element's energy."]}}